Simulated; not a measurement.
{"title": "Diffusion of Ge through WC, by W vacancies", "series": ["Ge in conducting carbides, on a metal's site", "Guests in WC, on the W site"], "method": "Plane-wave PAW DFT in our DFT code, in a neutral periodic cell of the ideal crystal, of fixed size, at 0 K, with no zero-point energy or spin–orbit coupling. The learned potential PET-OMat-S 1.0 proposed starting structures, and gives none of the values. r²SCAN relaxed them with quicker settings: a 2×2×2 k-mesh, a smearing of 0.2 eV, coarser grids, larger cores for a host's late metals, and plane waves that fade out around 390 eV. r²SCAN's energies are single points at those structures, on a 6×6×6 mesh (interpolated from a coarser one) with that cutoff at 390 eV and a search for lower electronic and magnetic states, and are extrapolated from a smearing of 0.1 eV to none. PBEsol, RPBE and optB86b-vdW gave single points on the coarse mesh, with spin only where r²SCAN has moments and with those structures stretched to each one's own lattice, and take r²SCAN's correction for the mesh.", "search": "The potential found 22 forms and tried 116 paths between them. r²SCAN then made 26 relaxations, screened the saddles that could matter by single points, and made 16 climbing-image elastic bands, from bent starts. No saddle's vibrations were calculated. The search allows one vacancy, within 5.2 Å of the guest, and at most one host atom on a wrong site, so it leaves out clusters of vacancies. This is diffusion through the perfect lattice, while in a real film grain boundaries are often much faster.", "definitions": "The migration barrier is the highest saddle of the lowest path found on which the guest can travel without end, over the defect's lowest form. The pair has to travel as a whole, so the vacancy must also get round the guest, or leave it and come back. A binding energy is positive where the two attract. The activation energies are the highest saddle over the lone guest on its site, with and without the cost of making the vacancy, and hold at low temperature while few guests are paired. But where a vacancy costs less than the binding energy, most guests on these sites are paired in equilibrium, so the one with equilibrium vacancies counts from the pair, and equals the migration barrier. Clusters aren't allowed for. A guest that prefers another sort of site has to pay that difference too. A removed host atom goes to a reservoir at either of two limits. Each is where the host meets that pure element (body-centred cubic W; diamond) or, if that comes first, where the other element's vacancies cost nothing. Each method has its own limits, which are named as in r²SCAN. These are outer bounds, which ignore antisites, the host's other compounds and any that the guest would form. A relaxation volume is by how much the defect would swell the crystal at a fixed shape (which the bulk modulus also assumes), and directions are on the conventional cell's three axes.", "known_errors": "Against measurements, the main method's activation energies with equilibrium vacancies, taken at a pure element's chemical potential or midway between the two and not at these records' narrower limits, were 51% off on average (2.25 eV, and at worst 101% too high, for Mo in MoSi₂) for 10 cases in TiC, ZrC, NbC, NiAl, MoSi₂, TiSi₂, CoSi₂ and TiN, and 9 were too high. That misses our mark for the values. The other functionals erred alike. The cell's size and the search's limits explain a part. The rest, which wasn't tested, is probably that real samples are off stoichiometry, and diffuse by clusters of defects or along boundaries. So diffusion in a real film may be many decades faster. The barrier wasn't checked apart from the other terms. In tests, a final mesh 1.6 times as dense moved 9 barriers by 0.01 eV on average (0.4% of their size, and 0.03 eV at most), and 21 vacancies' formation energies by 0.03 eV on average (1.4% of their size, and 0.13 eV at most). Cells of twice the size moved 14 barriers by 0.09 eV on average (3.0% of their size, and 0.39 eV at most), and 12 vacancies' formation energies by 0.07 eV on average (2.3% of their size, and 0.29 eV at most). VASP in our DFT code's place moved 7 barriers by 0.01 eV on average (0.3% of their size, and 0.02 eV at most), and 4 vacancies' formation energies by 0.01 eV on average (0.3% of their size, and 0.02 eV at most). The search can miss a lower path or form. Of 53 routes that a test searched again, twice as hard and with other potentials, 4 ended with a saddle or a resting form over 0.1 eV lower, and 2 with one that much higher, by up to 23% of the barrier. Binding energies are less sure in proportion. The denser mesh moved 7 of them by 0.03 eV on average (9% of their size, and 0.06 eV at most), and the larger cells moved 10 by 0.04 eV (10%, and 0.14 eV at most).", "host": {"name": "WC", "structure": "WC type", "space_group": "P-6m2 (187)", "r²SCAN lattice constants, Å": [2.913, 2.913, 2.836], "r²SCAN bulk modulus, GPa": 404, "supercell": "128 sites, at least 11.34 Å from their images", "formation energy, eV per atom": {"r²SCAN": -0.23, "PBEsol": -0.25, "RPBE": -0.2, "optB86b-vdW": -0.25}, "r²SCAN mean Bader charges, e": {"W": 1.49, "C": -1.49}, "r²SCAN chemical potentials, in eV from the pure elements'": {"W-rich": {"W": 0.0, "C": -0.46}, "C-rich": {"W": -0.46, "C": 0.0}}}, "values": {"migration barrier, eV": {"r²SCAN": 3.47, "PBEsol": 3.49, "RPBE": 3.34, "optB86b-vdW": 3.49}, "vacancy's formation energy, eV": {"against pure W": {"r²SCAN": 6.5, "PBEsol": 6.75, "RPBE": 6.06, "optB86b-vdW": 6.54}, "W-rich": {"r²SCAN": 6.5, "PBEsol": 6.75, "RPBE": 6.06, "optB86b-vdW": 6.54}, "C-rich": {"r²SCAN": 6.04, "PBEsol": 6.26, "RPBE": 5.66, "optB86b-vdW": 6.05}}, "activation energy with equilibrium vacancies, eV": {"W-rich": {"r²SCAN": 9.09, "PBEsol": 9.6, "RPBE": 8.68, "optB86b-vdW": 9.28}, "C-rich": {"r²SCAN": 8.63, "PBEsol": 9.11, "RPBE": 8.27, "optB86b-vdW": 8.79}}, "binding energy of the lowest pair, eV": {"r²SCAN": 0.88, "PBEsol": 0.64, "RPBE": 0.73, "optB86b-vdW": 0.75}, "activation energy at a fixed concentration of vacancies, eV": {"r²SCAN": 2.59, "PBEsol": 2.85, "RPBE": 2.61, "optB86b-vdW": 2.74}, "r²SCAN binding energy of a pair 5.05 Å apart, partly with the quicker settings, eV": 0.15, "the path's highest hop that moves the guest": {"in which": "the guest moves 1.53 Å", "its top over the lowest pair, eV": {"r²SCAN": 0.49, "PBEsol": 0.29, "RPBE": 0.37, "optB86b-vdW": 0.35}}, "directions": "That barrier is for travel within the (0 0 1) plane or any equivalent. A vacancy that goes further than 5.2 Å from the guest wasn't tried, and might open more directions at that barrier.", "migration barrier in all three dimensions (an upper bound), eV": {"r²SCAN": 4.35, "PBEsol": 4.14, "RPBE": 4.03, "optB86b-vdW": 4.12}, "agreement": "r²SCAN, PBEsol, RPBE and optB86b-vdW put the migration barrier from 3.34 to 3.49 eV, a spread of 4% of r²SCAN's value."}, "rates": {"about": "Each is log₁₀ of a rate in s⁻¹, as ν exp(−E/kT) with that functional's energy. ν is 3.2 THz, the frequency in a sine-shaped well of the limiting hop's r²SCAN height, length and mass. That leaves out the entropy and the number of equivalent hops, which can add two or more decades, and an error of 0.1 eV is 0.75 decades at 400 °C.", "one pair's passages over the highest saddle": {"100 °C": {"r²SCAN": -34.3, "PBEsol": -34.7, "RPBE": -32.7, "optB86b-vdW": -34.6}, "400 °C": {"r²SCAN": -13.4, "PBEsol": -13.7, "RPBE": -12.5, "optB86b-vdW": -13.6}, "800 °C": {"r²SCAN": -3.8, "PBEsol": -3.9, "RPBE": -3.2, "optB86b-vdW": -3.9}}}, "the lowest form, in r²SCAN": {"form": "The guest lies off the sites, 1.42 Å from the nearest. Empty sites: W (1.4 Å from the guest), W (1.4 Å from the guest).", "guest's nearest atoms' distances, Å": {"C": [1.87, 1.87, 1.87]}, "guest's Bader charge, e": 1.35, "guest's Bader volume, Å³": 11.9, "guest's moment, μB": 0.0, "relaxation volume, Å³": 1.6, "atoms around the guest (x y z from it, Å)": "C 1.62 -0.93 0.00; C 0.00 1.87 0.00; C -1.62 -0.93 0.00; W 1.47 -2.51 1.44; W 2.91 -0.02 1.44; W 2.91 -0.02 -1.44; W 1.47 -2.51 -1.44; W 1.44 2.54 1.44; W 1.44 2.54 -1.44; W -1.48 -2.51 1.44; W -1.48 -2.51 -1.44; W -1.44 2.54 1.44; W -2.92 -0.02 1.44; W -1.44 2.54 -1.44; W -2.92 -0.02 -1.44; C 2.88 1.67 0.00; C 0.00 -3.33 0.00; C -2.89 1.67 0.00; C 1.52 -0.88 2.89; C 1.53 -0.88 -2.90; C 0.00 1.77 2.90; C -1.53 -0.88 2.90"}, "the highest saddle, in r²SCAN": {"on a hop in which": "an atom of W moves 2.85 Å", "that atom's nearest atoms' distances, Å": {"C": [1.93, 1.93, 2.49, 2.49, 2.5, 2.5], "W": [2.49]}, "guest's nearest atoms' distances, Å": {"C": [2.17, 2.17, 2.17, 2.17, 2.52, 2.52], "W": [2.66, 2.66]}, "guest's Bader charge, e": 1.01, "guest's Bader volume, Å³": 11.0, "guest's moment, μB": 0.0, "relaxation volume, Å³": 2.1, "atoms around the guest (x y z from it, Å)": "C 0.31 1.59 1.45; C -1.22 -1.06 1.45; C 0.31 1.59 -1.45; C -1.22 -1.06 -1.45; C 1.71 -0.99 1.56; C 1.71 -0.99 -1.56; W -1.17 2.38 0.00; W -2.65 -0.18 0.00; W 0.29 -0.17 2.83; W 0.29 -0.17 -2.83; W -1.14 -2.74 0.00; W 1.80 2.36 0.00; W 2.69 -1.55 0.00; C -2.62 1.51 1.41; C -2.62 1.51 -1.41"}, "path": {"about": "Energies here are r²SCAN's with the quicker settings, over form A, which is the lowest with the final ones. These hops can be repeated without end, and each round advances the guest by 2.52 Å along [1 -1 0] on average.", "forms": {"A": {"energy, eV": 0.0, "form": "The guest lies off the sites, 1.42 Å from the nearest. Empty sites: W (1.4 Å from the guest), W (1.4 Å from the guest)."}, "B": {"energy, eV": 0.18, "form": "The guest is on a site of W, 0.24 Å from its centre. Empty site: W (2.9 Å from the guest)."}, "C": {"energy, eV": 0.22, "form": "The guest lies off the sites, 1.45 Å from the nearest. Empty sites: W (1.4 Å from the guest), W (1.5 Å from the guest)."}, "D": {"energy, eV": 3.0, "form": "The guest is on a site of W, 0.55 Å from its centre. Empty or shared sites: W (3.2 Å from the guest), W (3.5 Å from the guest). An atom of W (2.5 Å from the guest) lies off the sites, 2.09 Å from an atom of C."}}, "hops": [{"from": "B", "to": "C", "in which": "the guest moves 1.53 Å", "top, eV": 0.51}, {"from": "C", "to": "B", "in which": "the guest moves 1.53 Å", "top, eV": 0.51}, {"from": "B", "to": "B", "in which": "an atom of W moves 2.85 Å", "top, eV": 3.45}, {"from": "B", "to": "D", "in which": "an atom of W moves 1.34 Å", "top, eV": 3.03}, {"from": "D", "to": "B", "in which": "an atom of W moves 1.79 Å", "top, eV": 3.06}]}, "run_times": ["r²SCAN relaxation of the perfect supercell, in our DFT code (128 atoms): 47 s on 16 vCPUs (AMD EPYC).", "r²SCAN single points at the full cutoff, on the fine mesh with a search for lower electronic states, and on the coarse mesh, in our DFT code, 7 runs (127 to 128 atoms): 577 to 761 s each on 16 vCPUs (AMD EPYC, Intel Xeon).", "single points in PBEsol, RPBE, optB86b-vdW, in our DFT code, 4 runs (127 to 128 atoms): 96 to 784 s each on 8 vCPUs (AMD EPYC, AMD EPYC 9755).", "relaxations of a reference crystal or molecule in each functional, in our DFT code, 8 runs (1 to 8 atoms): 4 to 17 s each on 8 vCPUs (AMD EPYC).", "a search for forms and paths with the learned potential PET-OMat-S 1.0, which only proposes structures (127 atoms): 1,774 s on 8 vCPUs (AMD EPYC).", "a stretch of the search for the lowest path, which is many r²SCAN relaxations and elastic bands, in our DFT code, 4 runs (127 atoms): 932 to 3,444 s each on 16 vCPUs (AMD EPYC, Intel Xeon).", "a search for single sites' forms with the learned potential PET-OMat-S 1.0, which only proposes structures, 2 runs (127 to 128 atoms): 60 to 351 s each on 4 vCPUs (AMD EPYC, Intel Xeon).", "r²SCAN relaxations of one site, in our DFT code, 2 runs (127 to 128 atoms): 47 to 110 s each on 8 vCPUs (AMD EPYC, Intel Xeon)."]}